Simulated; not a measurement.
{"formula": "Zr2S", "space_group": "Pnnm", "property": "relaxed structure and formation energy", "method": {"name": "r²SCAN", "program": "dft", "known_error": "On compounds other than oxides and halides in our tests, it missed measured formation enthalpies by 0.06 eV per atom and volumes by 1.6% on average. Its competing phases and elements may have used any of our builds. Put on one zero, their energies agreed within 0.13 meV per atom in nine of ten, but about one magnetic run in fifty ended in another state."}, "notes": ["A learned potential took the relaxation's first steps, and DFT finished it. No distortion of lower symmetry was looked for, except any that an order of spins or orbitals brings, so the crystal may be unstable against one.", "The hull is built from a list of measured and predicted phases of these elements, in the same method. Most of those were relaxed by a learned potential and then loosely by DFT, which in a few left the potential's cell as it was.", "In our tests the cohesive energies of 22 transition metals missed by 0.4 eV per atom on average, and a compound carries its elements' errors in proportion.", "The states at the Fermi level are averaged over about 0.1 eV.", "A label such as Zr1 counts that element's sites, in the structure's order.", "The formation energy is relative to ω-Zr (lower in r²SCAN than its usual form) and orthorhombic S₈."], "values": {"formation_energy_eV_per_atom": -1.25, "energy_above_hull_meV_per_atom": 0, "cohesive_energy_eV_per_atom": 6.03, "band_gap_eV": 0.0, "states_at_fermi_level_per_eV_per_atom": 0.55, "unenhanced_sommerfeld_coefficient_mJ_per_K2_per_mol_of_atoms": 1.3, "density_g_per_cm3": 6.36, "volume_Å3_per_atom": 18.67, "magnetic_order": "none", "dimensions_of_bonding": 3, "is_polar": false, "nearest_neighbours_Å": {"Zr–S": 2.63}, "neighbours": {"Zr1": "3 S (1 at 2.73, 1 at 2.76 and 1 at 2.83 Å) and 11 Zr at 3.09 to 3.54 Å", "Zr2": "3 S (2 at 2.66 and 1 at 2.81 Å) and 11 Zr at 3.10 to 3.58 Å", "Zr3": "5 S (1 at 2.64, 2 at 2.69 and 2 at 2.70 Å) and 10 Zr at 3.10 to 3.56 Å", "Zr4": "4 S (2 at 2.65 and 2 at 2.67 Å) and 11 Zr at 3.11 to 3.58 Å", "Zr5": "4 S (1 at 2.63, 2 at 2.72 and 1 at 2.88 Å) and 10 Zr at 3.10 to 3.60 Å", "Zr6": "5 S (2 at 2.66, 2 at 2.67 and 1 at 3.38 Å) and 11 Zr at 3.09 to 3.60 Å", "S1": "8 Zr at 2.67 to 2.83 Å", "S2": "7 Zr at 2.63 to 2.73 Å", "S3": "9 Zr (8 at 2.66 to 2.88 and 1 at 3.38 Å)"}, "lowest_mixture_of_other_formulas": [{"formula": "Zr9S2", "space_group": "I4_1/amd", "share_of_atoms": 0.524, "formation_energy_eV_per_atom": -0.687, "structure_is_from": "the Materials Project"}, {"formula": "ZrS", "space_group": "P-6m2", "share_of_atoms": 0.476, "formation_energy_eV_per_atom": -1.859, "structure_is_by_analogy": true}], "energy_above_that_mixture_meV_per_atom": -4}, "structure": {"cell": {"a": 12.366, "b": 15.341, "c": 3.542}, "sites": [["Zr", "4g", 0.0335, 0.1095, 0], ["Zr", "4g", 0.0863, 0.5817, 0], ["Zr", "4g", 0.2981, 0.7043, 0], ["Zr", "4g", 0.3438, 0.475, 0], ["Zr", "4g", 0.3745, 0.9191, 0], ["Zr", "4g", 0.4247, 0.2511, 0], ["S", "4g", 0.0772, 0.2907, 0], ["S", "4g", 0.1808, 0.8483, 0], ["S", "4g", 0.2531, 0.0792, 0]], "relaxed_in": "r²SCAN", "before_relaxation": {"source": "a calculated one from the Materials Project", "space_group": "Pnnm", "cell": {"a": 12.375, "b": 15.364, "c": 3.536}, "sites": [["Zr", "4g", 0.0339, 0.1097, 0], ["Zr", "4g", 0.0858, 0.5816, 0], ["Zr", "4g", 0.2973, 0.7042, 0], ["Zr", "4g", 0.3441, 0.4751, 0], ["Zr", "4g", 0.3738, 0.9191, 0], ["Zr", "4g", 0.4258, 0.2511, 0], ["S", "4g", 0.0781, 0.2908, 0], ["S", "4g", 0.1801, 0.8482, 0], ["S", "4g", 0.2533, 0.0789, 0]]}}, "notes_on_the_results": {"notes": ["Through its 3 to 5 S, each Zr shares a face with 0 to 1 Zr, edges with 3 to 11 Zr, and corners with 12 to 19 Zr (Zr–S–Zr 68 to 143°).", "Another structure of this formula, one from OQMD in space group P-3m1, lies 6 meV per atom above the crystal.", "The relaxed crystal is itself among the listed phases, one from the Materials Project, and the Materials Project or the COD lists a sample in its space group.", "No lower state came from starting with parallel or opposed spins."]}, "run_times": {"relaxation_and_ground_state": ["The learned potential PET-MAD, first guess at the structure, which DFT may not use (36 atoms): 12 s on 4 vCPUs (Intel Xeon).", "r²SCAN single point, 18 runs: from 11 s (36 atoms, 60 k-points, light settings) to 97 s (72 atoms, 45 k-points, spin-polarised, light settings) on 16 vCPUs, summing to 11 min.", "r²SCAN relaxation (36 atoms, 72 k-points, 5 steps): 30 s on 16 vCPUs (AMD EPYC).", "r²SCAN single point with band energies (36 atoms, 84 k-points, bands at 97 k-points): 63 s on 16 vCPUs (AMD EPYC).", "Together these used 3.4 vCPU-hours."]}}